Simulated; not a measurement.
{"formula": "ZrNi4In", "space_group": "F-43m", "property": "surface energy and work function", "of": {"face": "(1 0 0)", "termination": "half a plane of Zr, with 2 Ni at 0.86 Å beneath it as cut"}, "method": {"name": "r²SCAN on a slab", "program": "dft", "known_error": "In our r²SCAN tests on four faces of Fe and Ni, work functions were 0.25 to 1.0 eV too low, and Fe's mean surface energy matched measurement; other magnets' are untested."}, "notes": ["Those differ slightly, which adds to the error of any difference between the runs, and can by itself fail a check.", "The slab was started in the crystal's magnetic order, and no other was tried at the face.", "The surface stress is rough: in our test on one face of a metal, it went from 0.8 to 1.9 N/m with the mesh and the thickness.", "The cut leaves half of one plane on each side, and a face that ends in a whole plane can have very different values.", "The cut breaks 25.5 Zr–Ni (2.85 Å), 17.0 Ni–In (2.84 Å), 17.0 Ni–Ni (2.42 Å) and 8.5 Zr–In (2.97 Å) bonds per nm², for the two new faces together.", "The slab is bare and stoichiometric. A learned potential (PET-OMat) chose its cut and starting positions, from which r²SCAN relaxed it. A reconstruction may have been missed, and no other thickness was tried."], "caution": "The crystal's structure or ground state is in some doubt; see the notes after the results.", "structure": {"cell": {"a": 6.861}, "sites": [["Zr", "4a", 0, 0, 0], ["Ni", "16e", 0.6248, 0.6248, 0.6248], ["In", "4c", 0.25, 0.25, 0.25]], "relaxed_in": "r²SCAN", "starting_structure": "a calculated one from the Materials Project", "slab": {"atoms": 36, "thickness_A": 10.3, "surface_cell": {"a": 6.86, "b": 6.86, "gamma": 90.0}}}, "values": {"surface_energy_J_per_m2": 1.92, "work_function_eV": 3.79, "tensile_surface_stress_averaged_over_directions_N_per_m": 1.8, "outer_atoms_move_out_from_slab_middle_A": {"Zr": -0.46}}, "ground_state": {"method": "r²SCAN", "program": "dft", "energy_above_hull_meV_per_atom": 0, "magnetic_order": "ferromagnetic", "kind_of_order_is_decided_in_this_method": false}, "notes_on_the_results": {"notes": ["The remaining notes are on the crystal's structure and ground state.", "The magnetic order is undecided, since the lowest states are too close to rank with confidence. DFT often gives a metal weak moments that the real one lacks, so this one's may not be real."]}, "run_times": {"this_property": ["The learned potential PET-OMat, first guess at the structure, which DFT may not use (6 atoms): 10 s on 4 vCPUs (AMD EPYC).", "The learned potential PET-OMat, screening and relaxations of candidate slabs, 3 runs (at most 96 atoms): from 49 s (1 face) to 2.6 min (7 faces) on 16 vCPUs (AMD EPYC), summing to 4.3 min.", "r²SCAN relaxation in a fixed cell, 5 runs (spin-polarised, cell with vacuum): from 36 s (18 atoms, 64 k-points, 4 steps) to 3.0 min (30 atoms, 48 k-points, 5 steps) on 16 vCPUs (AMD EPYC), summing to 11 min.", "r²SCAN single point, 11 runs (spin-polarised): from 36 s (18 atoms, 144 k-points, cell with vacuum) to 6.8 min (12 atoms, 1,428 k-points) on 16 vCPUs (AMD EPYC), summing to 36 min.", "r²SCAN single point, 2 runs (6 atoms, 2,448 k-points, spin-polarised): 23 to 26 min each on 4 vCPUs (AMD EPYC).", "Together these used 17 vCPU-hours.", "These runs were for 5 cuts of its faces together."]}}